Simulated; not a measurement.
{"formula": "Na2TlNbSe4", "space_group": "Fmm2", "property": "spin–orbit splittings at the band edges", "method": {"name": "r²SCAN with spin–orbit coupling", "program": "dft", "known_error": "In our tests on 11 semiconductors with no atom heavier than tellurium, r²SCAN's split-off energies were typically 5% under the measured ones (in Carrier and Wei, arXiv:cond-mat/0403409), while its gaps are usually too narrow, and its spin splittings have had only one test against measurement (Sakano et al., arXiv:1205.3005)."}, "notes": ["The bands, and so the gap, were made self-consistent with spin–orbit coupling, with no atom moved.", "Coordinates of k are in the reciprocal axes of the conventional cell.", "The remaining notes are on the crystal's structure and ground state.", "The gap in r²SCAN+rVV10 is typically 20 to 30% too narrow, by our tests."], "structure": {"cell": {"a": 9.934, "b": 10.788, "c": 8.059}, "sites": [["Na", "8b", 0.25, 0.25, 0], ["Tl", "4a", 0, 0, 0.0629], ["Nb", "4a", 0, 0, 0.5609], ["Se", "8c", 0, 0.1898, 0.7221], ["Se", "8d", 0.1909, 0, 0.3785]], "relaxed_in": "r²SCAN+rVV10", "starting_structure": "a calculated one from the Alexandria database"}, "values": {"r²SCAN_gap_without_the_coupling_eV": 1.69, "r²SCAN_gap_with_the_coupling_eV": 1.65, "valence_top_at": "near k = (0.04, 0, 1)", "conduction_bottom_at": "near k = (0.04, 0, 1)", "valence_split_off_energy_eV": 0.21, "valence_spin_splitting_meV": 11, "valence_spin_splitting_coefficient_α_eV_Å": 0.21, "conduction_spin_splitting_meV": 0, "conduction_spin_splitting_coefficient_α_eV_Å": "under 0.05"}, "ground_state": {"method": "r²SCAN+rVV10", "program": "dft", "energy_above_hull_meV_per_atom": 17, "magnetic_order": "none"}, "notes_on_the_results": {"notes": ["Without the coupling, the valence edge at the zone-boundary point k = (0, 0, 1) has three levels within 151 meV. With it, the second pair of levels there lies 90 meV lower than the first, and the third 278 meV lower. That fits one threefold level which the crystal field has split, with a split-off energy of 208 meV, though the levels' orbitals weren't examined.", "Without the coupling, the conduction edge isn't a threefold level that lies clear of the other bands, so it gets no split-off energy.", "Spins at the valence edge: the band's two branches lie 11 meV apart. The edge lies 0.026 Å⁻¹ from the zone-boundary point k = (0, 0, 1), where time reversal makes them meet, and 2.7 meV higher than the band there. Near that point they part by 2αk, with a linear coefficient α of 0.21 eV Å along [1 0 0], 0.17 along [0 1 0], and next to nothing at right angles to both. The spins turn the opposite way to k as k goes round the point, in Dresselhaus's pattern. Their component along any one axis makes up at most 57% of their squared length, with each direction of k weighted by its splitting squared. Rashba's pattern makes up 0% of the spins' squared length, with the same weights.", "Spins at the conduction edge: the band's two branches lie within 1 meV of each other. Near the zone-boundary point k = (0, 0, 1) they have no splitting that is linear in k, or one with a coefficient under 0.05 eV Å. The fit gives about 0.031, which is too small to be resolved here."]}, "run_times": {"this_property": ["r²SCAN single point, 2 runs (8 atoms): 14 s (4×4×4 k-mesh) and 20 s (192 k-points) on 4 vCPUs (Intel Xeon).", "r²SCAN single point with band energies, 2 runs (8 atoms, 4×4×4 k-mesh): 14 s (bands at 4 k-points) and 29 s (bands at 67 k-points) on 4 vCPUs (Intel Xeon).", "r²SCAN+SOC single point with band energies (8 atoms, 4×4×4 k-mesh, with a search for the band edges over many further k-points): 24 s on 16 vCPUs (Intel Xeon).", "Together these used 12 vCPU-minutes."]}}